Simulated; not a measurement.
{"formula": "AgAlO2", "space_group": "R-3m", "property": "point defect", "of": {"defect": "interstitial H"}, "method": {"name": "HSE06 supercell at one k-point, with the atoms held where r²SCAN left them after a search in PBEsol, and corrected for its size", "program": "VASP 6.6.1, with our DFT code for the band gap and the permittivities, and pydefect 0.10.1 for the correction", "known_error": "Hydrogen's levels were 0.09 eV from measured ones on average in eight semiconductors."}, "notes": ["Charges from +1 to −1 were calculated, in a supercell of 72 atoms whose images lie 9.5 Å apart. There, at one mean-value k-point, away from Γ, VASP relaxed eleven defect structures with PBEsol, and then, with r²SCAN, the best at each charge that the defect held. A relaxation stops, often at its first step in the second functional, once it is predicted to gain under 4 meV more in the first or 8 meV in the second, and that gain is counted. One that runs out of steps may have up to 50 meV left. The size correction (after Kumagai and Oba) uses a static permittivity of 8.1 to 11.0 by axis.", "Only its likeliest places were calculated, so a lower one may have been missed. Only the nearest neighbours are listed, so longer bonds may be left out.", "The remaining notes are on the crystal's structure and ground state.", "r²SCAN puts Cu's and Ag's filled d levels too high, so such a compound's gap is typically 0.8 to 1.5 eV too narrow, and can close."], "caution": "Some of these results are doubtful; see the notes after them.", "structure": {"cell": {"a": 2.88, "c": 18.39}, "sites": [["Ag", "3a", 0, 0, 0], ["Al", "3b", 0, 0, 0.5], ["O", "6c", 0, 0, 0.1148]], "relaxed_in": "r²SCAN", "starting_structure": "a calculated one from the Materials Cloud three-dimensional crystals database, as copied in the data set Massive Atomic Diversity"}, "values": {"host_band_gap_eV": 2.8, "stable_charges": null, "transition_levels": [{"charges": "+1/-1", "above_valence_band_eV": null, "below_conduction_band_eV": null}]}, "ground_state": {"method": "r²SCAN", "program": "our DFT code", "energy_above_hull_meV_per_atom": 0, "magnetic_order": "none"}, "notes_on_the_results": {"notes": ["VASP then ran HSE06 on two of the defect's structures and on the perfect cell, with the atoms held. Those are the states that were stable in r²SCAN or might become so, and the hybrid hasn't tested any other charge. The valence-band top is the perfect cell's highest level, moved by r²SCAN's step from its k-point to the true top, and the gap of 2.8 eV is HSE06's by our DFT code.", "As the Fermi level rises through the gap, the defect's charge seems to go from +1 to −1. (+1/−1) isn't settled: at a charge of 0, the search for a trapped electron found only one that has at most a quarter of its orbital on any one atom, and whose depth this method can't give. Such a carrier can still be a small polaron that one atom shares with its neighbours. By r²SCAN or r²SCAN+rVV10, with the self-interaction taken out, most that we examined had over two thirds of their orbital on seven atoms. Whatever that state's energy, the charges +1 and −1 cross 2.39 eV above the valence-band top and 0.41 eV below the conduction-band bottom, so the donor level is at least that deep. The charge of −1 may not be stable at all, since the state at a charge of 0 may lie lower.", "Counting from the valence-band top, the study from r²SCAN's energies, in the same gap, has (+1/−1) unsettled at 2.32 eV. Not all of that study's levels are settled.", "At a charge of +1, it has 1 O at 0.99 Å. At a charge of −1, it has 3 Ag at 1.78 Å.", "HSE06 often makes so wide a gap too narrow, by a few tenths of an eV or, in the widest, by over 2 eV, so levels may lie further from one edge or both than is given, and one just inside the true gap may be missed."]}, "run_times": {"this_property": ["Our DFT code, r²SCAN single point (4 atoms, 256 k-points): 3 s on 4 vCPUs (AMD EPYC).", "Our DFT code, HSE06 single point with band energies (4 atoms, 256 k-points, bands at 2 k-points): 15 s on 16 vCPUs (AMD EPYC).", "Our DFT code, r²SCAN single point with band energies (4 atoms, 400 k-points, bands at 4 k-points): 5 s on 4 vCPUs (AMD EPYC).", "Our DFT code, r²SCAN DFPT Γ-point phonons, permittivity and Born charges with their ground state (4 atoms, 256 k-points, 256-point k-mesh for the density and further k-points of its own for the field's response): 12 s on 4 vCPUs (AMD EPYC).", "pydefect, finite-size charge corrections, 17 runs: 2 to 5 s each on 4 vCPUs, summing to 44 s.", "Its runs, timed or not, include those on the perfect crystal, and the semilocal search for the defect's structures."]}}